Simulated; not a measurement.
{"step": "Mo((CH3)3CN)2(N(CH3)2)2* → Mo(CH3C(CH2)(CH3)N)((CH3)3CN)(N(CH3)2)2* + H*", "covered_by": "CH3*, 9 in the cell, or 5.4 a nm²", "face": "Mo(321)", "about": "Part of a network of reactions for the thermal atomic layer deposition of Mo on itself. The slab was cut from the crystal at rev-vdW-DF2's lattice (a = 3.149 Å), and is 8.2 Å thick, with its lowest 45% of atoms held. It has narrow (110) terraces, between close-packed steps. In rev-vdW-DF2's tests of this slab with Cl, CO and an adatom, a finer k-mesh than the energies' moved an energy of adsorption by up to 0.02 eV (0.9%), a wider cell (where the site was the same) by 0.010 eV (0.5%), and more held layers by 0.007 eV (0.4%), where the percentages are of those energies' mean size.", "method": "Plane-wave PAW DFT in our DFT code. rev-vdW-DF2 made the structures and vibrations, from starts that learned potentials proposed, and r²SCAN+rVV10, optB88-vdW and RPBE are single points on those structures. optB88-vdW is close kin to rev-vdW-DF2, so their agreement shows little. RPBE has no dispersion, so it binds large fragments too weakly, to the slab and to each other. A star marks what is adsorbed. Energies are electronic, with no zero-point energy unless they say so. PET-MAD ran with D3 dispersion. The slab is Mo99, with its lowest 45 atoms held, in a cell of 1.67 nm² by 27.5 Å, with a dipole correction. Its k-mesh is 2×2 shifted for structures and 2×2 shifted for energies, which are extrapolated from a Gaussian smearing of 0.2 eV. Each energy had a search for lower electronic states. rev-vdW-DF2's also tested for a magnet, and the other methods have spin only where it found one. In a bond or a structure the slab's atoms are marked (s) and the layer's (l), and z is from the slab's highest atom under the layer alone. Atoms count as bonded within 1.22 times the sum of their covalent radii plus 0.1 Å, and hollows of different stacking aren't told apart. Wavenumbers are with the slab held still, so by the reduced mass the stretch of a bond to one of its atoms is too low, by up to about half where that atom is much the lighter. The layer is held still too, so the stretch of a heavy atom's bond to one of its light atoms can be several times too low. The layer's copies are spectators, and whatever the equation names is added to them. Every structure has that same count, which stay whole on the slab but are arranged anew, and its energy is taken against the layer alone, as its own search arranged it, which needn't be the lowest way. What is added can squeeze the spectators into the rest of a small cell, which can cost more than on a wide face at this coverage. Only a metal atom that is added, bare or in a complex, may bond to spectators, and not if one of its ligands is their like. Any other bond to one counts as another species, and so as another step. Whether such a layer would form, or last at a process's temperature, isn't tested here. Each reactant and product is at its lowest found, in a cell of its own with the whole layer. But Mo((CH3)3CN)2(N(CH3)2)2* was sought by landing the free molecule, so a lower form may lie behind a barrier. A path may pass through such a form, and the values still count from the given one.", "the_layer_alone_in_rev-vdW-DF2": {"copies_by_their_bonds": {"C to 2 Mo": 5, "C to 3 Mo": 3, "C to 3 Mo; H to 1 Mo": 1}}, "search": "The learned potential PET-MAD began 18 scans and 40 guesses with the bonds half made, tried tops in 64 further arrangements of the spectators, and refined the lowest. A further search put DFT's top on the clean face among the spectators. DFT tried only the lowest few paths, and a lower one may exist. Moves between sites, of the spectators too, are taken to be faster than the step.", "known_errors": ["Against 15 barriers of small molecules on Ru, Rh, Ir and NiAl, derived from measurements (three are those of functionals that match molecular beams, one of them RPBE), the mean absolute error was 0.41 eV (46% of the mean size) in rev-vdW-DF2, 0.50 (55%) in r²SCAN+rVV10, 0.35 (39%) in optB88-vdW and 0.16 (18%) in RPBE. On average rev-vdW-DF2 put the 7 from the gas 0.56 eV (77%) too low, the 5 splittings on the surface 0.29 eV (31%) too low and the 3 recombinations 0.28 eV (22%) too high. In rev-vdW-DF2, 29 differences between them of over 0.2 eV (0.87 on average) were 58% off, and 86% had the right sign. So rev-vdW-DF2 missed our pass mark (0.2 eV and 25%, with differences under 50% off and 85% right in sign). RPBE met it. Trends between faces are barely tested. No measured case had a halogen, a precursor or a large ligand, or was on Mo or a silicide.", "In all 26 whole reactions that were checked against tabulated enthalpies (of metal halides, carbonyls and RuO₄), all four methods put the way from the gaseous precursor to the film too far uphill, by a mean 1.6 to 1.9 eV a molecule (47% to 57% of the mean size). Their spread doesn't show this error, and how it's shared among the steps is unknown.", "That check is of clean faces. Among spectators only two values were checked, water's binding among O on Ru and CO's barrier to burning among O on Rh (with 0.44 of a layer, against the measured 0.5), and the mean absolute error was 0.18 eV (20% of the mean size) in rev-vdW-DF2, 0.33 (37%) in r²SCAN+rVV10, 0.18 (21%) in optB88-vdW and 0.27 (30%) in RPBE. These are too few for a pass.", "A lower arrangement may exist. A fragment that is no step's reactant has seldom had such a start.", "Of 161 random states and tops on covered faces, a search twice as long from another seed found one lower by over 0.1 eV for 29 (18%), by 1.12 eV at most, and only a higher one for 25. It found one for 1 of the 2 that had none.", "In 14 random cases with no spin in the narrower cells, VASP's r²SCAN+rVV10 gave the saddles' heights over their two ends within 0.008 eV of this program's on average (1.0% of their mean size), and 0.04 eV at worst."], "outcome": "The top is a saddle that was converged on DFT's forces, with a negative curvature along its mode. DFT relaxations from its two sides gave the structures before and after it. Those could stop at 0.05 eV/Å, so either may be a shelf and no true minimum.", "top_above_the_reactants_eV": {"covered": {"rev-vdW-DF2": 0.51, "r²SCAN+rVV10": 0.55, "optB88-vdW": 0.62, "RPBE": 0.65, "range": "0.14 eV, 24% of their mean size (0.11 eV without RPBE)"}}, "top_above_the_free_molecule_eV": {"covered": {"rev-vdW-DF2": -1.2, "r²SCAN+rVV10": -1.74, "optB88-vdW": -1.16, "RPBE": 4.37, "range": "6.11 eV, 289% of their mean size (0.58 eV without RPBE)", "signs": "differ, but only by RPBE's"}}, "entrance": "PET-MAD pressed the molecule through the layer onto the slab and lifted it off in several ways, and DFT relaxed only the highest point of the lowest one or two, with the height of its centre held and springs that keep its bonds from stretching far, which can raise it. A point whose layer then moved by over 0.8 Å is passed over, so the easiest way in may be lower. It lay 5.1 Å from the slab, and at -0.15 eV against the free molecule in rev-vdW-DF2. So no clear barrier over the gas was seen, but the potential may hide one further in.", "rates": {"about": "By transition-state theory, at kT/h over the highest in free energy of the top and the two sides, with no tunnelling, diffusion or count of equivalent paths. Where two fragments meet, a constant is per site, and is to be multiplied by both coverages. The adsorbate's atoms vibrate harmonically on a rigid slab, with imaginary modes and those under 50 cm⁻¹ raised to that, which understates the entropy of what is loosely bound. They leave out the layer's own vibrations and the entropy of its arrangements. The products apart have no energy here, so no rise to them is counted.", "°C": [200, 300, 400], "forward": {"rev-vdW-DF2_zero_point_change_to_the_top_eV": -0.15, "rev-vdW-DF2_prefactor_over_the_top_at_300_°C_per_s": "5.1e+12", "log10_rate_constant_per_s": {"rev-vdW-DF2": [8.8, 9.5, 10.0], "r²SCAN+rVV10": [8.4, 9.2, 9.7], "optB88-vdW": [7.7, 8.6, 9.3], "RPBE": [7.4, 8.3, 9.0], "range": [1.4, 1.2, 1.0], "range_without_RPBE": [1.1, 0.9, 0.7]}}, "from_the_gas": {"about": "Of an ideal gas that is trapped at every collision, and then either leaves or takes this step, on 15 sites a nm². It assumes a free way to where the path begins, which may be a ready hole in the layer, so the real chance may be orders of magnitude lower.", "collisions_per_site_and_s_at_10_Pa": [4500.0, 4100.0, 3700.0], "log10_chance_per_collision_if_the_way_in_is_free": {"rev-vdW-DF2": [0.0, -1.1, -2.6], "r²SCAN+rVV10": [0.0, 0.0, 0.0], "optB88-vdW": [-0.1, -1.4, -2.9], "RPBE": [-58.1, -50.0, -44.3], "range": [58.1, 50.0, 44.3], "range_without_RPBE": [0.1, 1.4, 2.9]}}}, "in_rev-vdW-DF2": {"apart": {"Mo((CH3)3CN)2(N(CH3)2)2*": "Mo to 3 Mo; N to 2 Mo (×2); N to 1 Mo"}, "along_the_path": {"before": {"eV_against_the_top_on_the_structures_mesh": -0.52, "parting_C21–H24_Å": 1.11, "bonded": "Mo to 3 Mo; N to 2 Mo (×2); N to 1 Mo"}, "top": {"eV_against_the_top_on_the_structures_mesh": 0.0, "parting_C21–H24_Å": 1.48, "bonded": "Mo to 3 Mo; N to 2 Mo (×2); C to 1 Mo; H to 2 Mo; N to 1 Mo"}, "after": {"eV_against_the_top_on_the_structures_mesh": -0.59, "parting_C21–H24_Å": 2.28, "bonded": "Mo to 3 Mo; N to 2 Mo (×2); C to 1 Mo; H to 3 Mo; N to 1 Mo"}}, "at_the_top": {"bonds_to_the_slab_Å": {"Mo1–Mo(s)": [2.52, 2.66, 2.95], "N15–Mo(s)": [2.06, 2.29], "C21–Mo(s)": [2.37], "H24–Mo(s)": [1.86, 2.14], "N29–Mo(s)": [2.07, 2.14], "N34–Mo(s)": [2.31]}, "own_bonds_Å": {"C2–C6": 1.53, "C6–C7": 1.53, "C6–C11": 1.54, "Mo1–N15": 2.18, "C6–N15": 1.52, "C16–C20": 1.53, "C20–C21": 1.56, "C20–C25": 1.55, "Mo1–N29": 2.14, "C20–N29": 1.5, "Mo1–N34": 2.18, "C30–N34": 1.46, "N34–C35": 1.46, "Mo1–N43": 2.0, "C39–N43": 1.44, "N43–C44": 1.46}, "bader_charge_e": -1.86, "bader_charges_e": {"Mo1": 1.24, "C2": 0.01, "C6": 0.33, "C7": 0.01, "C11": 0.01, "N15": -1.17, "C16": 0.01, "C20": 0.34, "C21": -0.23, "C25": 0.01, "N29": -1.17, "C30": 0.29, "N34": -1.1, "C35": 0.33, "C39": 0.33, "N43": -1.06, "C44": 0.33}, "work_function_eV": {"the_layer_alone": 3.74, "with_it": 3.31}, "wavenumbers_cm-1": "1040i 55 78 83 96 97 112 124 135 154 159 164 169 177 181 191 204 214 224 232 233 246 249 252 268 287 303 307 312 327 336 351 356 371 375 384 406 408 431 448 460 483 489 497 523 528 537 550 589 619 754 762 836 839 857 893 896 916 923 930 938 949 967 1002 1008 1030 1033 1051 1069 1076 1077 1096 1120 1126 1137 1140 1147 1151 1191 1206 1208 1216 1219 1325 1331 1336 1355 1363 1366 1373 1384 1388 1391 1397 1404 1408 1417 1419 1422 1425 1427 1430 1433 1437 1444 1449 1453 1454 1458 1465 1473 1561 2698 2830 2856 2885 2886 2899 2909 2918 2925 2939 2942 2945 2951 2958 2977 2979 2980 2994 3008 3013 3022 3026 3038 3047 3052 3058 3070 3079 3110", "to_the_nearest_spectators_Å": ["H37–H(l) 1.80", "H40–H(l) 1.87", "H41–H(l) 2.01"]}}, "notes": ["In RPBE the reactant lies above the free molecule at this structure, so barriers and rates from that state mean little there."], "doubts": ["Some of these results are doubtful; see the notes after them."], "notes_on_the_results": {"doubts": ["In rev-vdW-DF2 1 of 7 starts of Mo((CH3)3CN)2(N(CH3)2)2* didn't stay as they were. The lowest of those became Mo((CH3)3CN)(N(CH3)2)2* + (CH3)3CN*, 0.29 eV above the given state, which may be short-lived.", "In rev-vdW-DF2 3 of 7 starts of Mo((CH3)3CN)2(N(CH3)2)2* on the clean face didn't stay as they were. The lowest of those became Mo((CH3)3CN)2(N(CH3)2)* + N(CH3)2*, 1.67 eV below the given state, which may be short-lived."]}, "run_times": ["a search for a fragment's layers with the learned potential PET-MAD (207 atoms): 4,960 s on 16 vCPUs (AMD EPYC).", "anneals by molecular dynamics, and relaxations with a learned potential, and not DFT (135 atoms): 32 s on one shared H100.", "relaxations with a learned potential, and not DFT (135 atoms): 1 s on one shared H100.", "rev-vdW-DF2 relaxation of a slab in our DFT code, 5 runs (135 atoms): 162 to 410 s each on 16 vCPUs (AMD EPYC, Intel Xeon).", "rev-vdW-DF2 single point on a slab in our DFT code, with a search for lower electronic states, 4 runs (135 to 182 atoms): 81 to 1,655 s each on 16 vCPUs (AMD EPYC, Intel Xeon).", "a search for a fragment's poses with the learned potential PET-MAD (146 atoms): 4,624 s on 16 vCPUs (Intel Xeon).", "a search for a step's saddles with the learned potential PET-MAD, 3 runs (146 to 182 atoms): 1,037 to 3,076 s each on 16 vCPUs (AMD EPYC, Intel Xeon).", "a search for a fragment's poses among spectators with the learned potential PET-MAD (182 atoms): 2,999 s on 16 vCPUs (Intel Xeon).", "rev-vdW-DF2 search for a saddle and its ends in our DFT code, with the learned potential PET-MAD choosing the steps, 3 runs (182 atoms): 1,181 to 9,493 s each on 16 vCPUs (AMD EPYC, Intel Xeon).", "r²SCAN+rVV10 single point on a slab in our DFT code, with a search for lower electronic states, 2 runs (135 to 182 atoms): 299 to 378 s each on 16 vCPUs (AMD EPYC, Intel Xeon).", "optB88-vdW single point on a slab in our DFT code, with a search for lower electronic states, 2 runs (135 to 182 atoms): 119 to 215 s each on 16 vCPUs (AMD EPYC, Intel Xeon).", "RPBE single point on a slab in our DFT code, with a search for lower electronic states, 2 runs (135 to 182 atoms): 73 to 243 s each on 16 vCPUs (AMD EPYC, Intel Xeon).", "rev-vdW-DF2 force constants of an adsorbate by finite differences in our DFT code, 8 runs (182 atoms): 1,068 to 4,464 s each on 16 vCPUs (AMD EPYC, Intel Xeon)."]}